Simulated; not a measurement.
{"material": "amorphous SiO₂/largely crystalline HfO₂ with an oxide layer of 50% Ba and 50% Mg", "family": "dipole layers between amorphous silica and largely crystalline hafnia", "design": {"dopant": "Ba", "codopant": "Mg", "share": 50}, "added_cations_1e14_per_cm2": {"Ba": 3.63, "Mg": 3.63}, "method": "Learned potentials made this structure. NEP89 quenched the two films, and PET-MAD relaxed them, and then, with every mass set to 25 u, melted the middle of the stack at 5000 K, held it at 3200 K for 4.5 ps, cooled it to 1400 K in 9 ps and then to 100 K, and relaxed it. r²SCAN at 500 eV (PAW, Γ point, dipole correction) then relaxed it for up to 12 steps, towards 0.12 eV/Å. Atoms tagged 0 stayed where the potentials put them, and those tagged 2 moved as one body. The undoped stacks' and crystalline oxides' values were calculated beforehand in the DFT code, with the same PAW files. A threshold shift is the vacuum step of a blank, which is the same stack with a layer of HfO₂, less this stack's.", "check_against_measurements": "This method missed its check: for six elements, differences between mean shifts were 0.32 V off, where 0.25 was allowed and predicting no change gives 0.44. That supports a large change's direction, and not its size. The other quantities are unchecked. No measured shift was compared for Ba.", "limits": "There is no silicon channel, gate metal or fixed charge, and the layer was put at the interface by hand. The potentials have no explicit long-range electrostatics. PET-MAD's energies favour large dipoles more than r²SCAN's do, so it probably exaggerates differences between layers. The slab's free faces can set its gap. The melt's height is fixed by an assumed volume for each oxide, which the added thickness mostly repeats.", "note": "This is one small glass. Its step scatters from glass to glass by 0.6 to 1.2 V, depending on the layer, so only the mean of many is a prediction. A state's shares are as the DFT code divides it among the atoms, and another division would give other shares.", "zero_of_the_shifts": "The blank only adds HfO₂ to HfO₂, which should shift nothing, yet its vacuum step lies 0.26 ± 0.05 V from that of the stack with no layer, for an unknown cause. So the zero of these shifts is unsure by about that much, and those from the blank were mostly more negative than the measured ones.", "threshold_shift_of_all_cells_V": {"mean": -0.983, "standard_error": 0.074, "cells": 128, "mean_from_the_stack_with_no_layer": -0.718}, "r2SCAN": {"vacuum_step_hafnia_less_silica_eV": -0.372, "slab_gap_eV": 4.451, "highest_filled_state_shares": {"Si": 0.0, "O": 0.94, "Hf": 0.03, "Mg": 0.01, "Ba": 0.02}, "lowest_empty_state_shares": {"Si": 0.18, "O": 0.65, "Hf": 0.04, "Mg": 0.05, "Ba": 0.08}, "threshold_shift_V": -1.156, "largest_force_left_eV_per_angstrom": 0.097, "dopants": {"Ba": {"effective_coordination_number": 5.17, "oxygen_bond_angstrom": 2.694, "share_of_its_oxygens_on_Si": 0.59, "share_of_its_oxygens_on_Hf": 0.47}, "Mg": {"effective_coordination_number": 3.76, "oxygen_bond_angstrom": 1.986, "share_of_its_oxygens_on_Si": 0.5, "share_of_its_oxygens_on_Hf": 0.4}}, "Si_O_Si_bridges": 43, "oxygens_on_one_Si": 10, "O_O_bonds": 0}, "structure_from_the_learned_potentials": {"cell_angstrom": [10.5, 10.5, 29.0], "elements": "Si O O O O O O O O O Si O Si O O Si Si Si O O O O Si O O O O O Si O O Si O O O Si Si O O O O O O O O Si O Si O O Si Si Si O Si Si Si Si O O Si O O Si O O O Si O O Si O O O Hf Hf Hf O O Hf Hf O O O O Hf O O O Hf O O Hf O O O Hf O O Hf Hf Hf O Hf O O O O Hf O Hf O O O Hf Hf O O O O Hf O Hf O Hf O O O O Hf O O O O O O O Hf O O O O Hf Hf O Mg O O Ba Ba O O Mg Mg Ba O O Ba O Mg", "tags": "1011111110001011000010010010010011111100010010001011111110001100110001112112111111112222111212121212212112212222211121222121221212221121112112221111111111111111", "positions_angstrom": [[6.561, 4.527, 12.127], [1.604, 3.578, 8.719], [8.856, 1.676, 9.726], [0.075, 3.201, 10.86], [7.994, 5.347, 11.947], [8.072, 9.652, 9.886], [6.962, 0.203, 12.023], [5.695, 4.848, 10.728], [5.393, 9.28, 10.599], [5.848, 6.997, 9.081], [1.526, 3.075, 7.186], [8.261, 9.441, 5.454], [7.631, 1.518, 12.731], [1.726, 1.472, 7.12], [7.289, 8.031, 11.828], [1.155, 7.806, 16.242], [8.939, 3.014, 6.101], [4.393, 4.19, 7.128], [9.164, 0.213, 7.577], [5.529, 4.785, 6.069], [4.468, 1.248, 10.47], [5.599, 0.946, 6.283], [9.341, 0.075, 5.96], [0.393, 9.589, 12.964], [7.541, 5.536, 7.639], [2.897, 3.779, 6.522], [1.318, 3.263, 13.696], [0.413, 10.182, 5.698], [8.28, 0.438, 8.898], [1.859, 7.61, 12.063], [4.138, 5.215, 8.36], [7.196, 8.347, 6.087], [1.357, 5.441, 10.521], [3.986, 3.21, 13.539], [0.676, 0.714, 10.176], [0.412, 8.407, 11.934], [1.328, 9.79, 9.587], [6.016, 5.016, 13.521], [1.435, 9.415, 7.938], [3.192, 10.084, 6.05], [8.231, 4.339, 5.397], [7.306, 1.31, 14.288], [5.116, 2.912, 7.823], [6.744, 0.899, 8.613], [8.417, 6.776, 9.809], [7.1, 5.345, 6.079], [7.702, 2.66, 7.124], [7.386, 6.855, 8.583], [2.834, 9.682, 10.202], [7.171, 6.848, 5.399], [1.441, 3.828, 10.292], [4.874, 5.833, 9.697], [10.019, 1.696, 10.827], [6.831, 2.861, 12.142], [4.316, 10.325, 9.859], [8.375, 6.833, 11.425], [6.951, 9.431, 11.037], [1.708, 10.411, 6.682], [7.702, 8.119, 7.616], [9.097, 1.572, 5.309], [2.614, 3.761, 12.936], [2.731, 5.404, 12.825], [4.488, 10.1, 8.279], [6.295, 1.896, 7.421], [0.386, 8.7, 10.309], [9.23, 1.531, 12.281], [5.653, 8.899, 6.104], [4.717, 10.113, 6.67], [10.487, 3.394, 6.611], [2.617, 3.307, 11.307], [2.399, 6.22, 11.468], [3.751, 6.565, 10.629], [4.79, 5.955, 23.691], [1.486, 7.77, 17.924], [5.392, 6.068, 18.191], [6.228, 9.458, 22.164], [10.446, 2.422, 18.02], [1.231, 4.186, 18.021], [1.294, 9.396, 20.011], [7.932, 0.708, 19.574], [2.73, 7.724, 19.559], [4.099, 0.646, 17.988], [6.507, 2.381, 19.987], [6.508, 5.997, 20.028], [2.348, 5.957, 23.64], [0.978, 2.457, 22.159], [10.04, 9.457, 23.691], [5.114, 0.708, 21.873], [4.868, 5.844, 16.255], [5.384, 2.306, 18.08], [6.666, 0.662, 17.937], [10.363, 7.707, 21.876], [5.289, 9.505, 18.278], [5.115, 7.706, 21.878], [9.179, 4.329, 17.814], [10.364, 4.208, 21.875], [0.012, 9.492, 18.426], [2.348, 2.458, 23.632], [6.312, 4.211, 18.128], [8.894, 4.206, 23.268], [6.231, 2.457, 22.169], [7.844, 4.19, 19.515], [10.04, 5.956, 23.691], [7.95, 7.699, 19.605], [9.271, 0.536, 17.951], [5.114, 4.206, 21.877], [2.39, 0.705, 21.677], [9.404, 7.74, 18.129], [0.979, 5.958, 22.165], [2.348, 9.461, 23.638], [3.642, 4.205, 23.265], [7.599, 2.46, 23.647], [7.642, 4.202, 21.684], [3.755, 2.723, 19.272], [2.434, 4.196, 19.604], [10.413, 5.899, 18.269], [7.642, 0.712, 21.684], [1.291, 2.438, 20.039], [7.641, 7.707, 21.683], [4.789, 9.456, 23.688], [3.642, 0.705, 23.263], [9.014, 2.477, 19.579], [6.228, 5.956, 22.167], [3.742, 5.78, 19.387], [3.643, 7.705, 23.266], [7.599, 9.46, 23.638], [6.505, 9.483, 19.986], [2.392, 4.208, 21.678], [5.38, 9.432, 16.06], [8.893, 7.706, 23.267], [10.042, 2.456, 23.688], [10.363, 0.706, 21.873], [5.161, 2.569, 16.13], [9.008, 5.894, 19.794], [4.789, 2.454, 23.691], [3.782, 9.476, 19.799], [9.049, 9.475, 19.91], [2.688, 0.778, 19.509], [7.599, 5.958, 23.64], [2.482, 8.005, 15.356], [0.231, 9.166, 16.246], [2.391, 7.706, 21.682], [0.979, 9.457, 22.163], [8.894, 0.706, 23.267], [9.764, 7.239, 12.125], [5.032, 4.238, 15.005], [4.138, 0.411, 13.627], [4.125, 7.81, 18.01], [1.478, 0.718, 14.742], [4.13, 8.603, 13.004], [10.324, 2.279, 16.101], [1.313, 0.718, 18.071], [4.243, 7.725, 16.083], [4.519, 1.784, 12.273], [8.179, 9.862, 15.822], [6.66, 7.718, 18.025], [1.227, 6.028, 19.97], [9.829, 4.311, 14.794], [0.321, 6.399, 16.169], [5.294, 0.841, 15.137]]}, "structure_after_r2SCAN": {"cell_angstrom": [10.5, 10.5, 29.0], "elements": "Si O O O O O O O O O Si O Si O O Si Si Si O O O O Si O O O O O Si O O Si O O O Si Si O O O O O O O O Si O Si O O Si Si Si O Si Si Si Si O O Si O O Si O O O Si O O Si O O O Hf Hf Hf O O Hf Hf O O O O Hf O O O Hf O O Hf O O O Hf O O Hf Hf Hf O Hf O O O O Hf O Hf O O O Hf Hf O O O O Hf O Hf O Hf O O O O Hf O O O O O O O Hf O O O O Hf Hf O Mg O O Ba Ba O O Mg Mg Ba O O Ba O Mg", "tags": "1011111110001011000010010010010011111100010010001011111110001100110001112112111111112222111212121212212112212222211121222121221212221121112112221111111111111111", "positions_angstrom": [[6.638, 4.519, 12.003], [1.604, 3.578, 8.719], [8.928, 1.67, 9.689], [0.162, 3.184, 10.847], [8.046, 5.372, 11.901], [8.147, 9.636, 9.854], [7.009, 0.334, 11.857], [5.849, 4.751, 10.552], [5.48, 9.26, 10.556], [5.848, 6.997, 9.081], [1.526, 3.075, 7.186], [8.261, 9.441, 5.454], [7.857, 1.503, 12.655], [1.726, 1.472, 7.12], [7.386, 8.083, 11.818], [1.948, 7.345, 15.945], [8.939, 3.014, 6.101], [4.393, 4.19, 7.128], [9.164, 0.213, 7.577], [5.529, 4.785, 6.069], [4.475, 1.192, 10.504], [5.599, 0.946, 6.283], [9.341, 0.075, 5.96], [0.397, 9.487, 13.037], [7.541, 5.536, 7.639], [2.897, 3.779, 6.522], [1.636, 2.848, 13.447], [0.413, 10.182, 5.698], [8.28, 0.438, 8.898], [1.96, 7.523, 12.156], [4.138, 5.215, 8.36], [7.196, 8.347, 6.087], [1.377, 5.465, 10.544], [4.262, 2.963, 13.29], [0.778, 0.683, 10.107], [0.519, 8.332, 11.981], [1.393, 9.731, 9.586], [5.896, 5.092, 13.268], [1.435, 9.415, 7.938], [3.192, 10.084, 6.05], [8.231, 4.339, 5.397], [7.666, 1.148, 14.185], [5.116, 2.912, 7.823], [6.744, 0.899, 8.613], [8.446, 6.805, 9.786], [7.1, 5.345, 6.079], [7.702, 2.66, 7.124], [7.386, 6.855, 8.583], [2.89, 9.587, 10.192], [7.171, 6.848, 5.399], [1.496, 3.864, 10.27], [4.92, 5.78, 9.678], [10.143, 1.673, 10.742], [7.068, 2.896, 12.187], [4.343, 10.279, 9.867], [8.452, 6.849, 11.403], [7.021, 9.463, 10.996], [1.708, 10.411, 6.682], [7.702, 8.119, 7.616], [9.097, 1.572, 5.309], [2.87, 3.532, 12.735], [2.789, 5.195, 12.829], [4.488, 10.1, 8.279], [6.295, 1.896, 7.421], [0.479, 8.658, 10.365], [9.419, 1.427, 12.193], [5.653, 8.899, 6.104], [4.717, 10.113, 6.67], [10.487, 3.394, 6.611], [2.788, 3.348, 11.082], [2.462, 6.119, 11.541], [3.84, 6.444, 10.708], [5.66, 5.527, 23.354], [2.322, 7.298, 17.603], [6.228, 5.63, 17.926], [7.098, 9.03, 21.827], [11.254, 2.0, 17.75], [2.072, 3.742, 17.683], [2.153, 8.976, 19.658], [8.742, 0.275, 19.234], [3.576, 7.308, 19.241], [4.925, 0.218, 17.617], [7.349, 1.962, 19.656], [7.372, 5.548, 19.711], [3.218, 5.529, 23.302], [1.848, 2.029, 21.822], [10.91, 9.028, 23.353], [5.984, 0.28, 21.536], [5.581, 5.373, 16.064], [6.189, 1.923, 17.762], [7.478, 0.29, 17.564], [11.233, 7.279, 21.539], [6.132, 9.081, 17.933], [5.985, 7.278, 21.54], [10.017, 3.906, 17.498], [11.234, 3.78, 21.538], [0.834, 9.062, 18.108], [3.218, 2.029, 23.295], [7.179, 3.785, 17.783], [9.764, 3.777, 22.93], [7.101, 2.029, 21.832], [8.687, 3.767, 19.193], [10.91, 5.528, 23.353], [8.8, 7.274, 19.268], [10.097, 0.099, 17.661], [5.984, 3.777, 21.539], [3.26, 0.276, 21.34], [10.257, 7.302, 17.829], [1.849, 5.53, 21.827], [3.218, 9.032, 23.3], [4.512, 3.776, 22.928], [8.469, 2.031, 23.309], [8.512, 3.774, 21.346], [4.59, 2.281, 18.97], [3.276, 3.768, 19.275], [11.266, 5.472, 17.973], [8.512, 0.284, 21.346], [2.127, 2.008, 19.698], [8.511, 7.278, 21.346], [5.659, 9.028, 23.351], [4.512, 0.277, 22.925], [9.852, 2.05, 19.272], [7.098, 5.527, 21.829], [4.585, 5.343, 19.107], [4.513, 7.277, 22.929], [8.469, 9.032, 23.3], [7.363, 9.073, 19.632], [3.262, 3.78, 21.341], [6.144, 8.956, 15.77], [9.763, 7.278, 22.929], [10.912, 2.027, 23.35], [11.233, 0.278, 21.535], [5.686, 2.246, 15.877], [9.864, 5.462, 19.48], [5.659, 2.026, 23.354], [4.634, 9.073, 19.462], [9.896, 9.047, 19.596], [3.526, 0.348, 19.153], [8.469, 5.53, 23.302], [3.29, 7.507, 15.076], [1.07, 8.728, 15.947], [3.261, 7.278, 21.345], [1.849, 9.029, 21.826], [9.764, 0.278, 22.93], [9.84, 7.19, 12.123], [5.366, 3.897, 14.784], [4.628, 0.03, 13.601], [4.969, 7.379, 17.737], [2.179, 0.445, 14.564], [4.599, 8.144, 12.93], [10.928, 1.81, 15.843], [2.143, 0.309, 17.706], [5.061, 7.241, 15.823], [4.978, 1.429, 12.306], [9.159, 9.804, 15.323], [7.491, 7.263, 17.711], [2.078, 5.59, 19.642], [10.279, 3.906, 14.723], [1.103, 5.955, 15.858], [5.848, 0.376, 15.089]]}, "run_times": ["melt and quench of 2 cells with the learned potential PET-MAD, 64 runs (160 atoms): 2,010 to 4,848 s each on 4 vCPUs (AMD EPYC, Intel Xeon).", "r²SCAN relaxation, 128 runs (160 atoms): 110 to 1,041 s each on 16 vCPUs (AMD EPYC, Intel Xeon).", "HSE06 single point, 4 runs (160 atoms): 398 to 559 s each on 16 vCPUs (AMD EPYC)."]}